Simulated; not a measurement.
{"formula": "C7H14ClN10NdO6", "space_group": "P-1", "property": "point defect", "of": {"defect": "C vacancy", "site": ["C", "2i", 0.2985, 0.0325, 0.588]}, "method": {"name": "r²SCAN+rVV10 supercell at one k-point, searched from several starting structures in PBEsol, corrected for its size, and set against HSE06's band edges", "program": "VASP 6.6.1, with our DFT code for the band edges and the permittivity, and pydefect 0.10.1 for the correction"}, "notes": ["Only the nearest neighbours are listed, so longer bonds may be left out.", "The remaining notes are on the crystal's structure and ground state.", "Nd is calculated as trivalent, with its 4f electrons held in the core, so their moment and levels are left out. Its PAW file is pslibrary's, regenerated with an added f projector that was set by agreement with VASP.", "The gap in r²SCAN+rVV10 is usually too narrow, but the 4f levels that are left out, above all Pr's and Tb's, can really lie inside a wide gap, and make the real one narrower still."], "caution": "Some of these results are doubtful; see the notes after them.", "values": {"stable_charges": null, "transition_levels": null, "formation_energy_with_fermi_level_at_valence_band_top_eV": null, "formation_energy_with_fermi_level_in_mid_gap_eV": null}, "structure": {"cell": {"a": 8.862, "b": 10.005, "c": 9.76, "alpha": 65.53, "beta": 71.71, "gamma": 85.7}, "sites": [["Nd", "2i", 0.1107, 0.0616, 0.1723], ["C", "2i", 0.0838, 0.7952, 0.5473], ["C", "2i", 0.1251, 0.7755, 0.0349], ["C", "2i", 0.1676, 0.6658, 0.6383], ["C", "2i", 0.2425, 0.6685, 0.0993], ["C", "2i", 0.2985, 0.0325, 0.588], ["C", "2i", 0.3255, 0.5613, 0.4443], ["C", "2i", 0.373, 0.5511, 0.9092], ["O", "2i", -0.0128, 0.8549, 0.626], ["O", "2i", 0.0762, 0.7643, 0.9325], ["O", "2i", 0.0851, 0.8703, 0.0907], ["O", "2i", 0.1222, 0.8346, 0.4005], ["O", "2i", 0.1629, 0.0695, 0.69], ["O", "2i", 0.2748, 0.1346, 0.8924], ["N", "2i", 0.1149, 0.4321, 0.6356], ["N", "2i", 0.19, 0.4206, 0.1313], ["N", "2i", 0.1807, 0.3612, 0.551], ["N", "2i", 0.2052, 0.559, 0.5712], ["N", "2i", 0.2401, 0.3437, 0.0503], ["N", "2i", 0.2726, 0.5523, 0.0453], ["N", "2i", 0.3107, 0.4358, 0.4312], ["N", "2i", 0.3542, 0.4189, 0.9115], ["N", "2i", 0.4419, 0.6683, 0.3542], ["N", "2i", 0.4697, 0.6647, 0.7911], ["H", "2i", 0.0942, 0.6103, 0.7609], ["H", "2i", 0.1506, 0.1773, 0.6327], ["H", "2i", 0.1925, 0.6179, 0.2276], ["H", "2i", 0.2238, 0.1088, 0.8299], ["H", "2i", 0.279, 0.7089, 0.6357], ["H", "2i", 0.2736, 0.0405, 0.4823], ["H", "2i", 0.3547, 0.7294, 0.0674], ["H", "2i", 0.3249, 0.9206, 0.6548], ["H", "2i", 0.3723, 0.0816, 0.8862], ["H", "2i", 0.4013, 0.1066, 0.5539], ["H", "2i", 0.4117, 0.7731, 0.3341], ["H", "2i", 0.4435, 0.3618, 0.2907], ["H", "2i", 0.4978, 0.7485, 0.8139], ["H", "2i", 0.4773, 0.3448, 0.7399], ["Cl", "2i", 0.4305, 0.043, 0.177]], "relaxed_in": "r²SCAN+rVV10", "starting_structure": "a measured one from the Crystallography Open Database"}, "ground_state": {"method": "r²SCAN+rVV10", "program": "our DFT code", "energy_above_hull_meV_per_atom": 209, "magnetic_order_without_4f_moments": "none"}, "notes_on_the_results": {"notes": ["Charges from +2 to −2 were calculated, in a supercell of 78 atoms whose images lie 8.9 Å apart. There, at one mean-value k-point, away from Γ, VASP relaxed 17 defect structures with PBEsol, and then, with r²SCAN+rVV10, the best at each charge that the defect held. A relaxation stops, often at its first step in the second functional, once it is predicted to gain under 4 meV more in the first or 8 meV in the second, and that gain is counted. One that runs out of steps may have up to 50 meV left. The size correction (after Kumagai and Oba) uses a static permittivity of 4.1 to 5.4 by axis. Of three sites it is on the one that is lowest at a charge of 0, by 2.85 and 3.78 eV in PBEsol. Its other charges were started only there, and on another site its levels may differ. Of the seven sites that C has, only three were calculated.", "The band edges are HSE06's, by our DFT code, 5.3 eV apart. Aligned by the mean electrostatic potential, HSE06's valence-band top lies 0.54 eV below r²SCAN+rVV10's, and its conduction-band bottom 0.55 eV above r²SCAN+rVV10's, whose gap is 4.24 eV with the supercell's settings. The 4f electrons of Nd are held in the core, so any band edge, level or trapping that they would bring is left out. Unless it is said below, a deep level stays put while those edges move, so its depth changes by that edge's shift.", "The defect's levels aren't settled, since at a charge of −2 a run didn't finish or didn't settle.", "The study goes on without counting those runs of the defect, so none of the numbers below is settled. As the Fermi level rises through the gap, the defect's charge goes from 0 to −2. (0/−2) lies 4.65 eV above the valence-band top and 0.68 eV below the conduction-band bottom. It takes more than one electron at once (negative U), and there the charge −1 lies 1.11 eV higher.", "At a charge of 0, one H atom nearby moves 1.6 Å, into the empty site, and then has 1 O at 0.97 Å, while 2 other H atoms move 0.8 to 1.0 Å, and 4 atoms have between them formed 1 H–H bond of 0.75 Å and 1 H–O bond of 0.97 Å. At a charge of −2, one H atom nearby moves 2.0 Å, into the empty site, and then has 1 H at 0.74 Å, while 2 other H atoms move 1.0 to 1.3 Å, and 6 atoms have between them formed 2 H–H bonds of 0.75 Å and 1 H–O bond of 1.07 Å.", "Formation energy, not settled: 0.17 eV with the Fermi level in mid-gap (0.17 eV at the valence-band top and −1.19 eV at the conduction-band bottom), with a chemical potential, counted from the element at 0 K, of 0.00 eV for C, in equilibrium with elemental C and solid C₃H₆N₆. By these energies the crystal can't form from Cl₂, H₂, N₂ and O₂ at 1000 K and 1 bar (−1.20 eV for Cl, −0.71 eV for H, −1.03 eV for N and −1.10 eV for O), so, of the growths that its competing phases allow, the one that needs the least of those gases is taken, whether or not it is the best. Where the energy is below zero, the defect would form until it had moved the Fermi level. The competing phases have Nd only as trivalent, so a real phase with another valence could raise the defect's least cost. These energies put the crystal 204 meV per atom above its competing phases of other formulas, so it is taken as level with them, which narrows the chemical potentials' range or fixes them.", "At a charge of −2 at least one starting structure didn't settle, or rearranged the whole cell, and is left out."], "on_the_method": {"known_error": "This sort of defect wasn't checked systematically, but donors' levels deeper than 0.1 eV were 0.4 eV from measured ones on average, and anion vacancies' 0.6 eV; formation energies were 0.5 eV off for Schottky and Frenkel pairs, nearly all in halides, and a like calculation of neutral oxygen vacancies was 0.8 eV off."}}, "run_times": {"this_property": ["Our DFT code, r²SCAN single point, 2 runs (78 atoms): 15 s (18 k-points) and 33 s (60 k-points) on 16 vCPUs (AMD EPYC).", "Our DFT code, r²SCAN single point with band energies, 3 runs (78 atoms): from 20 s (36 k-points, bands at 4 k-points) to 37 s (18 k-points, bands at 53 k-points) on 16 vCPUs (AMD EPYC), summing to 87 s.", "Our DFT code, HSE06 single point with band energies (78 atoms, 8 k-points, bands at 3 k-points): 4.0 min on 32 vCPUs (AMD EPYC).", "Our DFT code, r²SCAN DFPT Γ-point phonons, permittivity and Born charges with their ground state (78 atoms, 18 k-points): 2.8 h on 16 vCPUs (AMD EPYC).", "pydefect, finite-size charge corrections, 18 runs: 2 to 6 s each on 4 vCPUs (Intel Xeon), summing to 65 s.", "Its runs, timed or not, include those on the perfect crystal, and any on an element, but not those behind its hull of competing phases."]}}